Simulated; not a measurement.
{"formula": "Ba2BiTaO6", "space_group": "C2/m", "property": "lattice thermal conductivity", "of": {"temperature_K": 300}, "method": {"name": "harmonic phonons by finite displacements in r²SCAN", "program": "Our DFT code for the forces and phonopy 4.13 for the interpolation, with our own scripts for the force constants and sums", "known_error": "In our tests of r²SCAN, 11 of 136 crystals with a measured structure had an imaginary mode, and in 7 crystals whose lowest mode was at 20i to 73i cm⁻¹, VASP's lay within 9 cm⁻¹ of it."}, "notes": ["Wavevectors q are in the reciprocal axes of the conventional cell.", "The vibrations are calculated without spin–orbit coupling, which can shift them with such heavy atoms.", "The remaining notes are on the crystal's structure and ground state.", "With spin–orbit coupling a gap in r²SCAN is usually too narrow, so it needn't be nearer the real one than the gap without."], "values": {"conductivity_W_per_m_K": null}, "structure": {"cell": {"a": 10.462, "b": 6.046, "c": 6.11, "beta": 125.29}, "sites": [["Ba", "4i", 0.2488, 0, 0.7442], ["Bi", "2a", 0, 0, 0], ["Ta", "2d", 0, 0.5, 0.5], ["O", "4i", 0.2712, 0, 0.2073], ["O", "8j", 0.0347, 0.2678, 0.3073]], "relaxed_in": "r²SCAN", "starting_structure": "a calculated one from the Materials Project"}, "ground_state": {"method": "r²SCAN", "program": "our DFT code", "energy_above_hull_meV_per_atom": 10, "magnetic_order": "none"}, "notes_on_the_results": {"notes": ["No conductivity was calculated, since the Boltzmann equation needs every phonon to be real.", "There are imaginary modes at 1 of the 9 wavevectors that were calculated. The lowest calculated mode is 24i cm⁻¹ at q = (0, 2/5, 0). It has 51% of its kinetic energy on O, 30% on Bi and 12% on Ba. O moves furthest. So the crystal would probably distort at 0 K, unless zero-point motion prevents it. Heat can make such a structure stable, which harmonic phonons can't show.", "The remaining notes are on the crystal's structure and ground state.", "Without spin–orbit coupling, a wide gap in r²SCAN of an oxide of Bi is typically within about 10% of the measured edge of absorption."]}, "run_times": {"this_property": ["Our DFT code, r²SCAN single point, 26 runs (10 atoms): from 13 s (120 k-points) to 28 s (128 k-points) on 4 vCPUs (AMD EPYC), summing to 9.2 min.", "Our DFT code, r²SCAN single point, 99 runs: from 10 s (20 atoms, 64 k-points) to 1.9 min (80 atoms, 18 k-points) on 16 vCPUs (AMD EPYC), summing to 41 min.", "Our DFT code, r²SCAN DFPT permittivity and Born charges with their ground state (10 atoms, 105 k-points, further k-points of its own for the field's response): 17 s on 16 vCPUs (Intel Xeon).", "phonopy, phonon spectrum and thermal properties from given force constants (10 atoms): 6 s on 4 vCPUs (AMD EPYC).", "phonopy, phonon density of states from given force constants (10 atoms): 4 s on 4 vCPUs (AMD EPYC).", "Together these used 12 vCPU-hours."]}}